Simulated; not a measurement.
{"formula": "ZnAuF6", "space_group": "R-3", "property": "relaxed structure and formation energy", "method": {"name": "r²SCAN", "program": "our DFT code", "known_error": "On oxides and halides in our tests, it missed measured formation enthalpies by 0.07 eV per atom and volumes by 1% on average. Its competing phases and elements may have used any of our builds. Put on one zero, their energies agreed within 0.13 meV per atom in nine of ten, but about one magnetic run in fifty ended in another state."}, "notes": ["A learned potential took the relaxation's first steps, and DFT finished it. No distortion of lower symmetry was looked for, except any that an order of spins or orbitals brings, so the crystal may be unstable against one.", "The values with spin–orbit coupling rest on a further run, with no atom moved and the spins started along c. All the others leave it out. In our tests on six compounds, our DFT code and VASP differed by 0.01 eV per atom on average in the coupling's effect on the formation energy.", "The hull is built from a list of measured and predicted phases of these elements, in the same method. Most of those were relaxed by a learned potential and then loosely by DFT, which in a few left the potential's cell as it was.", "In our tests the cohesive energies of 22 transition metals missed by 0.4 eV per atom on average, and a compound carries its elements' errors in proportion.", "The formation energy is relative to hcp Zn, fcc Au and F₂ molecules.", "Our list of phases has no other structure of this formula, so none was compared.", "Its gap is called direct or indirect in the zone of the magnetic cell, which is twice as large as the crystal's primitive cell and folds its bands.", "r²SCAN can choose the wrong magnetic order, or give one to a crystal that really has none."], "caution": "Some of these results are doubtful; see the notes after them.", "structure": {"cell": {"a": 5.042, "c": 14.088}, "sites": [["Zn", "3a", 0, 0, 0], ["Au", "3b", 0, 0, 0.5], ["F", "18f", -0.0009, 0.3504, 0.7495]], "relaxed_in": "r²SCAN", "before_relaxation": {"source": "a calculated one from the Alexandria database", "space_group": "R-3", "cell": {"a": 5.231, "c": 14.143}, "sites": [["Zn", "3a", 0, 0, 0], ["Au", "3b", 0, 0, 0.5], ["F", "18f", 0.0005, 0.3666, 0.749]]}}, "values": {"formation_energy_eV_per_atom": -1.61, "energy_above_hull_meV_per_atom": 48, "cohesive_energy_eV_per_atom": 2.88, "band_gap_eV": 0.81, "gap_is_direct": false, "least_direct_gap_eV": 1.02, "density_g_per_cm3": 6.04, "volume_Å3_per_atom": 12.92, "magnetic_order": "antiferromagnetic", "kind_of_order_is_decided_in_this_method": true, "net_moment_μB_per_formula_unit": 0.0, "formation_energy_with_spin_orbit_eV_per_atom": -1.634, "band_gap_with_spin_orbit_eV": 0.77, "dimensions_of_bonding": 3, "is_polar": false, "nearest_neighbours_Å": {"Zn–F": 2.01, "Au–F": 2.02}, "neighbours": {"Zn": "6 F at 2.01 Å [ZnF₆ octahedron]", "Au": "6 F at 2.02 Å [AuF₆ octahedron]", "F": "1 Zn at 2.01 Å and 1 Au at 2.02 Å (Zn–F–Au 136°)"}, "shortest_distances_of_other_pairs_Å": {"Zn–Au": 3.74}, "lowest_mixture_of_other_formulas": [{"formula": "ZnAu2F12", "space_group": "C2/c", "share_of_atoms": 0.469, "formation_energy_eV_per_atom": -1.341, "structure_is_by_analogy": true}, {"formula": "ZnAu2F8", "space_group": "P2_1/c", "share_of_atoms": 0.344, "formation_energy_eV_per_atom": -1.582, "structure_is_from": "the Materials Project"}, {"formula": "ZnF2", "space_group": "P4_2/mnm", "share_of_atoms": 0.188, "formation_energy_eV_per_atom": -2.591, "structure_is_from": "the Materials Project"}], "energy_above_that_mixture_meV_per_atom": 48}, "notes_on_the_results": {"notes": ["Through its 6 F, Zn shares corners with 6 Au. Through its 6 F, Au shares corners with 6 Zn.", "In its magnetic order, a distortion strains the crystal by up to 2.6% and shifts atoms by up to 0.10 Å, which is averaged out in the structure that is given. Before that averaging, Au has 6 F (4 at 1.95 and 2 at 2.16 Å).", "Without a U, the gap in r²SCAN of a compound with moments on an open d shell can be several times too narrow."]}, "run_times": {"relaxation_and_ground_state": ["The learned potential PET-MAD, first guess at the structure, which DFT may not use (8 atoms): 19 s on 4 vCPUs (AMD EPYC).", "Our DFT code, r²SCAN single point, 7 runs (8 atoms): from 7 s (98 k-points, spin-polarised) to 13 s (400 k-points, spin-polarised, light settings) on 4 vCPUs (AMD EPYC), summing to 69 s.", "Our DFT code, r²SCAN single point, 14 runs (spin-polarised): from 6 s (8 atoms, 6×6×6 k-mesh, light settings) to 73 s (32 atoms, 256 k-points) on 16 vCPUs (AMD EPYC), summing to 4.4 min.", "Our DFT code, r²SCAN relaxation, 5 runs (spin-polarised): from 13 s (8 atoms, 432 k-points, 7 steps) to 3.1 min (32 atoms, 112 k-points, 14 steps) on 16 vCPUs, summing to 5.8 min.", "Our DFT code, r²SCAN single point with band energies, 4 runs (16 atoms, spin-polarised): from 10 s (75 k-points, bands at 15 k-points) to 39 s (210 k-points, bands at 348 k-points) on 16 vCPUs (AMD EPYC), summing to 1.7 min.", "Our DFT code, r²SCAN+SOC single point with band energies (16 atoms, 75 k-points, bands at 15 k-points): 28 s on 16 vCPUs (AMD EPYC).", "Together these used 3.4 vCPU-hours."]}}